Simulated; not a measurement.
{"formula": "La3Rh4In7", "space_group": "C2/m", "property": "optical response and colour of a metal", "method": {"name": "r²SCAN", "program": "dft", "known_error": "In our tests on 21 metals, its reflectance near 633 nm missed the measured one by 4 percentage points in the median, but by 19 to 28 in copper, TiN and AuAl₂, and in an earlier test by 38 in VN."}, "notes": ["The spectrum is that of independent particles, without local fields or spin–orbit coupling. The free electrons' damping isn't calculated, but taken as 0.1 eV. The transitions between bands are smeared by 0.1 eV, and their lifetimes, which would smooth peaks and dips, are left out.", "A reflectance is a flat surface's at normal incidence, and the colour is that of its mirror reflection in daylight. They and ε are means over polarisations. The film is free-standing and has that mean ε, and the sunlight is AM1.5G. The sphere is far smaller than the wavelength, and a value for a range is a mean over photon energy.", "r²SCAN misplaces the f levels of La, so the transitions from or to them are unreliable.", "The lowest plasmon is taken as the first energy at which ε₁ rises through zero with an ε₂ under 2, or under 5 if that zero is sharp. The strongest peak of energy loss can lie far higher. Over 8 eV ε₁ often grazes zero, so the plasmon can be many eV wide, and another zero could have counted. Its energy hasn't been tested against measurement."], "structure": {"cell": {"a": 16.508, "b": 4.506, "c": 10.056, "beta": 121.94}, "sites": [["La", "2a", 0, 0, 0], ["La", "4i", 0.3082, 0, 0.2955], ["Rh", "4i", 0.1108, 0, 0.8385], ["Rh", "4i", 0.3317, 0, 0.7177], ["In", "2c", 0, 0, 0.5], ["In", "4i", 0.1616, 0, 0.4283], ["In", "4i", 0.3167, 0, 0.9727], ["In", "4i", 0.4925, 0, 0.7141]], "relaxed_in": "r²SCAN", "starting_structure": "a calculated one from the Alexandria database"}, "values": {"unscreened_plasma_energy_of_free_electrons_eV": 3.22, "least_unscreened_plasma_energy_over_polarisations_eV": 2.13, "polarisation_of_plasmon_and_onset": "in the direction in which the crystal conducts best", "lowest_plasmon_eV": 12.16, "interband_onset_eV": null, "reflectance_percent": {"450 nm": 50, "550 nm": 56, "633 nm": 60, "650 nm": 60}, "permittivity_at_633_nm": {"ε1": -6.1, "ε2": 19}, "interband_ε2": {"0.5 eV": 75, "0.75 eV": 52, "1 eV": 38, "1.25 eV": 33, "1.5 eV": 26, "2 eV": 19, "3 eV": 11, "5 eV": 6.9}, "plasmonic_quality_−ε1/ε2_at_633_nm": 0.32, "colour_CIELAB": {"L*": 80, "a*": 0, "b*": 6, "C*": 6}, "sunlight_absorbed_by_an_opaque_piece_percent": 39, "daylight_through_a_10_nm_film_percent": 27, "width_of_hyperbolic_range_eV": 0.0, "absorption_of_a_small_sphere_in_water_um2_per_um3": {"400 to 700 nm": 19, "700 to 1350 nm": 5.1}, "mean_interband_ε2_from_800_to_2500_nm": 42}, "ground_state": {"method": "r²SCAN", "program": "dft", "energy_above_hull_meV_per_atom": 58, "magnetic_order": "none"}, "notes_on_the_results": {"notes": ["The free electrons' plasma energy is 3.22 eV (4.2 along b, 3.0 perpendicular to the bc plane and 2.1 along c). The plasmon is given for light polarised in the direction in which the crystal conducts best. With the transitions between bands, the lowest plasmon lies at 12.16 eV, where that polarisation's ε₁ rises through zero and ε₂, with the free electrons' part, is 0.80.", "For light polarised in the direction in which the crystal conducts best, the ε₂ of the transitions between bands is already over 1 at 0.3 eV, the lowest energy that is looked at, so no onset is given. A clear window, in which it stays under 1 just above the plasmon, is looked for only where the plasmon lies under 5 eV.", "At 633 nm, depending on the polarisation, the reflectance runs from 56 to 64%, a contrast of 8 points.", "The absorption of a small sphere of it in water has no strong, clear peak between 0.5 and 5 eV, but rises to 76 μm² per μm³ by 5 eV. The sphere's plasmon needs ε₁ near −3.5 and a small ε₂.", "From 2.59 eV to 3.73 eV, ε₁ is negative for one polarisation and positive for another, and that is the widest of several such stretches. But to count as hyperbolic it has to be larger in size than ε₂ in both, and no such range is 0.05 eV wide. Within that stretch it comes nearest at 3.12 eV, where ε is −4.1 + 9.9i at 24° from c and 1.2 + 11i at 56° from a."]}, "run_times": {"this_property": ["r²SCAN single point with independent-particle optics (14 atoms, 200 k-points, 100-point k-mesh for the optics, 244 bands, k·p interpolation between the k-points): 85 s on 16 vCPUs (AMD EPYC)."]}}